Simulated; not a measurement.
{"material": "amorphous SiO₂/largely crystalline HfO₂ with an oxide layer of 75% Pa and 25% B", "family": "dipole layers between amorphous silica and largely crystalline hafnia", "design": {"dopant": "B", "codopant": "Pa", "share": 75}, "added_cations_1e14_per_cm2": {"B": 1.81, "Pa": 5.44}, "method": "Learned potentials made this structure. NEP89 quenched the two films, and PET-MAD relaxed them, and then, with every mass set to 25 u, melted the middle of the stack at 5000 K, held it at 3200 K for 4.5 ps, cooled it to 1400 K in 9 ps and then to 100 K, and relaxed it. r²SCAN at 500 eV (PAW, Γ point, dipole correction) then relaxed it for up to 12 steps, towards 0.12 eV/Å. Atoms tagged 0 stayed where the potentials put them, and those tagged 2 moved as one body. The undoped stacks' and crystalline oxides' values were calculated beforehand in the DFT code, with the same PAW files. A threshold shift is the vacuum step of a blank, which is the same stack with a layer of HfO₂, less this stack's.", "check_against_measurements": "This method missed its check: for six elements, differences between mean shifts were 0.32 V off, where 0.25 was allowed and predicting no change gives 0.44. That supports a large change's direction, and not its size. The other quantities are unchecked. No measured shift was compared for B. No measured shift was compared for Pa.", "limits": "There is no silicon channel, gate metal or fixed charge, and the layer was put at the interface by hand. The potentials have no explicit long-range electrostatics. PET-MAD's energies favour large dipoles more than r²SCAN's do, so it probably exaggerates differences between layers. The slab's free faces can set its gap. The melt's height is fixed by an assumed volume for each oxide, which the added thickness mostly repeats.", "note": "This is one small glass. Its step scatters from glass to glass by 0.6 to 1.2 V, depending on the layer, so only the mean of many is a prediction. A state's shares are as the DFT code divides it among the atoms, and another division would give other shares.", "zero_of_the_shifts": "The blank only adds HfO₂ to HfO₂, which should shift nothing, yet its vacuum step lies 0.26 ± 0.05 V from that of the stack with no layer, for an unknown cause. So the zero of these shifts is unsure by about that much, and those from the blank were mostly more negative than the measured ones. This layer's mean shift is negative from the blank and positive from the stack with no layer, so the calculation doesn't show which way it moves a threshold.", "threshold_shift_of_all_cells_V": {"mean": -0.244, "standard_error": 0.064, "cells": 126, "mean_from_the_stack_with_no_layer": 0.022}, "r2SCAN": {"vacuum_step_hafnia_less_silica_eV": -1.317, "slab_gap_eV": 3.111, "highest_filled_state_shares": {"O": 0.75, "Si": 0.02, "Hf": 0.0, "Pa": 0.23, "B": 0.0}, "lowest_empty_state_shares": {"O": 0.1, "Si": 0.0, "Hf": 0.0, "Pa": 0.89, "B": 0.0}, "threshold_shift_V": 0.022, "largest_force_left_eV_per_angstrom": 0.157, "dopants": {"B": {"effective_coordination_number": 3.42, "oxygen_bond_angstrom": 1.419, "share_of_its_oxygens_on_Si": 0.17, "share_of_its_oxygens_on_Hf": 0.67}, "Pa": {"effective_coordination_number": 5.09, "oxygen_bond_angstrom": 2.142, "share_of_its_oxygens_on_Si": 0.46, "share_of_its_oxygens_on_Hf": 0.46}}, "Si_O_Si_bridges": 39, "oxygens_on_one_Si": 18, "O_O_bonds": 0}, "structure_from_the_learned_potentials": {"cell_angstrom": [10.5, 10.5, 30.0], "elements": "O O Si O O O O Si O O O Si O O O Si O Si Si O O O O O O O Si O Si Si O O O Si O O Si O Si O Si O O O O Si O O Si O Si O O O O Si O O Si O O Si Si O O Si Si O Si Si O O O O Hf O O O O O O O O O Hf Hf O Hf Hf O O Hf O Hf O O O Hf O Hf Hf O O O O O O Hf Hf O O O Hf Hf O O Hf O Hf O O Hf O O O Hf O O O O Hf Hf O Hf O O O Hf O O O O Hf Hf O Pa O B O O O Pa O Pa O O O O B O O O Pa O Pa O Pa O O O", "tags": "10001001100001100100101100100110101011111001100111110011100001001111001122121112221222121112211211212121222122111212121122221221111222112111212111111111111111111111111111", "positions_angstrom": [[6.473, 9.035, 10.174], [10.329, 9.98, 5.723], [3.38, 1.358, 6.426], [6.757, 5.049, 8.62], [0.913, 9.627, 10.153], [6.169, 8.656, 5.923], [4.841, 9.188, 8.105], [0.611, 1.762, 16.945], [7.232, 6.737, 15.366], [3.032, 5.545, 5.498], [8.821, 7.913, 5.799], [7.364, 7.682, 6.466], [7.902, 3.769, 6.651], [8.029, 6.986, 10.545], [2.908, 1.794, 10.561], [0.332, 0.782, 6.542], [10.494, 8.426, 7.831], [4.073, 2.036, 9.488], [10.331, 9.633, 8.921], [9.469, 2.91, 8.647], [9.117, 4.626, 10.751], [4.723, 3.605, 9.247], [4.706, 6.256, 10.119], [5.157, 0.796, 9.811], [10.488, 4.592, 6.943], [1.016, 7.548, 5.532], [10.098, 3.626, 9.97], [3.54, 8.05, 6.16], [9.413, 3.357, 7.087], [4.13, 7.331, 11.234], [10.397, 2.395, 10.998], [0.295, 0.471, 8.145], [2.58, 7.0, 11.558], [10.304, 8.426, 6.201], [2.864, 6.775, 14.18], [1.853, 0.997, 6.106], [7.468, 1.624, 14.063], [7.946, 0.116, 14.539], [1.772, 7.097, 12.978], [3.714, 10.254, 16.91], [9.906, 2.013, 12.515], [9.912, 2.078, 6.219], [6.963, 6.157, 6.163], [6.526, 4.754, 11.099], [0.857, 4.523, 9.418], [3.625, 4.202, 6.264], [1.872, 6.428, 7.664], [1.876, 1.048, 16.185], [7.753, 8.261, 9.595], [4.014, 8.9, 10.609], [5.6, 4.891, 9.783], [2.683, 1.841, 20.344], [3.558, 1.579, 8.033], [3.666, 2.724, 5.575], [6.133, 10.028, 16.897], [5.115, 9.686, 9.625], [4.808, 7.39, 15.626], [4.324, 0.111, 5.959], [2.386, 6.914, 6.18], [5.187, 4.408, 6.632], [7.48, 7.823, 8.066], [7.935, 5.55, 11.334], [4.714, 9.126, 6.504], [2.556, 3.998, 7.488], [4.914, 0.068, 18.972], [8.42, 6.297, 14.383], [4.526, 6.713, 14.16], [0.04, 3.061, 13.535], [6.7, 4.818, 7.009], [1.29, 4.928, 7.899], [8.023, 5.758, 12.915], [8.893, 9.416, 9.603], [6.441, 5.727, 24.438], [1.191, 8.481, 22.677], [2.797, 3.339, 18.885], [1.182, 5.754, 22.486], [0.127, 3.214, 16.417], [6.095, 6.924, 20.274], [3.121, 0.398, 13.116], [4.695, 8.483, 22.665], [4.693, 0.508, 22.48], [6.441, 0.477, 24.433], [4.877, 8.41, 18.08], [2.938, 5.729, 24.432], [9.944, 9.601, 22.975], [8.189, 1.764, 24.07], [2.839, 4.555, 20.827], [8.19, 7.013, 24.067], [0.886, 0.786, 20.276], [0.88, 10.014, 18.77], [9.981, 7.038, 20.026], [4.691, 1.766, 24.064], [4.69, 3.232, 22.675], [4.783, 5.304, 20.304], [6.133, 4.01, 16.361], [9.941, 8.166, 24.502], [6.394, 9.586, 20.89], [8.192, 3.195, 19.956], [6.439, 8.169, 24.489], [4.691, 1.308, 20.474], [4.69, 7.018, 24.059], [4.687, 3.195, 19.683], [6.438, 2.918, 24.499], [8.476, 8.992, 16.37], [1.187, 3.229, 22.674], [9.938, 5.724, 24.438], [8.197, 8.478, 22.677], [8.103, 0.152, 20.444], [9.936, 4.348, 22.967], [9.937, 2.916, 24.495], [8.11, 4.798, 18.599], [1.058, 2.076, 18.496], [8.095, 6.176, 20.125], [2.937, 4.349, 22.967], [6.703, 4.502, 20.819], [2.944, 8.168, 24.488], [7.925, 0.586, 16.772], [9.944, 0.476, 24.446], [8.047, 3.953, 16.695], [9.564, 1.723, 20.356], [2.938, 2.918, 24.494], [2.944, 9.601, 22.963], [8.196, 0.502, 22.489], [4.692, 5.753, 22.482], [8.025, 2.318, 15.457], [1.189, 1.765, 24.066], [2.945, 0.477, 24.431], [8.054, 2.313, 17.997], [1.233, 8.63, 13.119], [6.792, 1.741, 20.489], [4.69, 8.564, 20.142], [6.441, 4.35, 22.969], [8.187, 3.225, 22.675], [1.188, 7.015, 24.066], [7.924, 7.395, 18.338], [2.785, 3.291, 14.073], [8.188, 5.752, 22.485], [1.467, 6.175, 20.259], [9.92, 9.749, 20.883], [3.374, 7.016, 20.451], [1.186, 0.506, 22.485], [9.084, 5.055, 15.225], [6.447, 9.601, 22.964], [6.68, 7.974, 16.805], [9.539, 4.506, 20.79], [0.975, 4.464, 14.782], [4.92, 7.376, 12.674], [3.114, 0.961, 16.815], [1.592, 7.51, 18.612], [0.73, 5.888, 13.128], [8.287, 2.025, 12.715], [10.064, 8.557, 18.266], [5.906, 1.98, 14.022], [10.085, 9.447, 14.709], [4.164, 5.44, 18.391], [0.991, 6.136, 16.143], [0.014, 0.526, 12.826], [3.004, 4.602, 16.236], [4.865, 9.907, 17.676], [8.451, 10.155, 18.572], [1.565, 4.959, 18.696], [9.964, 0.667, 16.547], [2.789, 6.513, 17.101], [3.646, 2.161, 17.275], [2.045, 0.01, 11.694], [9.314, 7.634, 14.113], [4.521, 3.361, 15.128], [4.975, 5.174, 14.089], [0.633, 8.698, 16.228], [3.235, 9.79, 20.875]]}, "structure_after_r2SCAN": {"cell_angstrom": [10.5, 10.5, 30.0], "elements": "O O Si O O O O Si O O O Si O O O Si O Si Si O O O O O O O Si O Si Si O O O Si O O Si O Si O Si O O O O Si O O Si O Si O O O O Si O O Si O O Si Si O O Si Si O Si Si O O O O Hf O O O O O O O O O Hf Hf O Hf Hf O O Hf O Hf O O O Hf O Hf Hf O O O O O O Hf Hf O O O Hf Hf O O Hf O Hf O O Hf O O O Hf O O O O Hf Hf O Hf O O O Hf O O O O Hf Hf O Pa O B O O O Pa O Pa O O O O B O O O Pa O Pa O Pa O O O", "tags": "10001001100001100100101100100110101011111001100111110011100001001111001122121112221222121112211211212121222122111212121122221221111222112111212111111111111111111111111111", "positions_angstrom": [[6.493, 9.029, 10.165], [10.329, 9.98, 5.723], [3.38, 1.358, 6.426], [6.757, 5.049, 8.62], [0.937, 9.584, 10.122], [6.169, 8.656, 5.923], [4.841, 9.188, 8.105], [0.804, 1.732, 16.656], [7.659, 6.344, 15.659], [3.032, 5.545, 5.498], [8.821, 7.913, 5.799], [7.364, 7.682, 6.466], [7.902, 3.769, 6.651], [8.047, 6.958, 10.53], [3.011, 1.773, 10.563], [0.332, 0.782, 6.542], [10.494, 8.426, 7.831], [4.132, 2.045, 9.462], [10.331, 9.633, 8.921], [9.469, 2.91, 8.647], [9.103, 4.576, 10.79], [4.723, 3.605, 9.247], [4.708, 6.297, 9.95], [5.274, 0.847, 9.726], [10.488, 4.592, 6.943], [1.016, 7.548, 5.532], [10.108, 3.634, 9.95], [3.54, 8.05, 6.16], [9.413, 3.357, 7.087], [4.224, 7.41, 11.053], [10.526, 2.364, 10.873], [0.295, 0.471, 8.145], [2.706, 7.125, 11.513], [10.304, 8.426, 6.201], [3.179, 7.071, 14.12], [1.853, 0.997, 6.106], [7.574, 1.689, 13.822], [8.078, 0.208, 14.337], [1.983, 7.197, 12.97], [3.902, 10.256, 16.593], [10.015, 1.99, 12.37], [9.912, 2.078, 6.219], [6.963, 6.157, 6.163], [6.479, 4.775, 11.085], [0.844, 4.565, 9.418], [3.625, 4.202, 6.264], [1.872, 6.428, 7.664], [2.045, 1.015, 15.875], [7.772, 8.244, 9.593], [4.035, 8.988, 10.506], [5.588, 4.902, 9.746], [2.889, 1.894, 20.034], [3.558, 1.579, 8.033], [3.666, 2.724, 5.575], [6.324, 10.165, 16.686], [5.187, 9.743, 9.576], [5.484, 7.71, 15.123], [4.324, 0.111, 5.959], [2.386, 6.914, 6.18], [5.187, 4.408, 6.632], [7.48, 7.823, 8.066], [7.91, 5.528, 11.323], [4.714, 9.126, 6.504], [2.556, 3.998, 7.488], [5.02, 0.126, 18.684], [8.602, 6.216, 14.312], [4.836, 6.895, 13.903], [0.174, 3.043, 13.357], [6.7, 4.818, 7.009], [1.29, 4.928, 7.899], [7.939, 5.744, 12.915], [8.9, 9.411, 9.611], [6.622, 5.77, 24.104], [1.372, 8.524, 22.343], [2.984, 3.346, 18.543], [1.364, 5.796, 22.152], [0.394, 3.2, 16.148], [6.236, 6.984, 19.995], [3.269, 0.17, 13.013], [4.876, 8.526, 22.332], [4.874, 0.55, 22.147], [6.622, 0.52, 24.099], [5.092, 8.466, 17.775], [3.119, 5.771, 24.098], [10.124, 9.644, 22.641], [8.37, 1.806, 23.736], [3.028, 4.584, 20.5], [8.371, 7.055, 23.734], [1.098, 0.838, 19.972], [1.107, 10.078, 18.471], [10.173, 7.086, 19.818], [4.872, 1.808, 23.73], [4.87, 3.274, 22.341], [4.957, 5.358, 19.962], [6.189, 3.991, 16.164], [10.122, 8.208, 24.168], [6.563, 9.663, 20.556], [8.411, 3.276, 19.633], [6.62, 8.211, 24.156], [4.909, 1.395, 20.158], [4.872, 7.06, 23.725], [4.875, 3.252, 19.301], [6.62, 2.961, 24.165], [8.596, 9.049, 16.122], [1.368, 3.271, 22.341], [10.119, 5.766, 24.104], [8.378, 8.52, 22.343], [8.268, 0.235, 20.123], [10.117, 4.39, 22.634], [10.118, 2.959, 24.161], [8.3, 4.932, 18.316], [1.258, 2.086, 18.194], [8.264, 6.261, 19.88], [3.118, 4.392, 22.634], [6.886, 4.559, 20.493], [3.125, 8.21, 24.155], [8.077, 0.729, 16.51], [10.125, 0.518, 24.113], [8.116, 4.147, 16.41], [9.763, 1.781, 20.047], [3.119, 2.96, 24.161], [3.125, 9.643, 22.63], [8.377, 0.545, 22.156], [4.873, 5.795, 22.148], [8.118, 2.456, 15.18], [1.37, 1.807, 23.733], [3.126, 0.519, 24.098], [8.239, 2.465, 17.69], [1.278, 8.65, 13.098], [6.989, 1.825, 20.155], [4.838, 8.612, 19.846], [6.622, 4.392, 22.635], [8.368, 3.267, 22.341], [1.369, 7.057, 23.732], [8.136, 7.599, 18.252], [2.987, 3.327, 13.776], [8.369, 5.795, 22.152], [1.619, 6.19, 19.988], [10.082, 9.771, 20.514], [3.529, 7.048, 20.125], [1.367, 0.548, 22.152], [9.423, 4.939, 14.901], [6.628, 9.643, 22.63], [6.889, 8.056, 16.597], [9.774, 4.561, 20.478], [1.183, 4.398, 14.564], [5.155, 7.436, 12.382], [3.285, 0.947, 16.489], [1.7, 7.532, 18.358], [1.016, 5.932, 13.073], [8.396, 2.045, 12.469], [10.225, 8.633, 18.122], [6.013, 2.02, 13.737], [10.155, 9.452, 14.52], [4.382, 5.582, 18.044], [1.179, 6.192, 15.892], [0.112, 0.514, 12.739], [3.117, 4.593, 15.976], [5.052, 9.97, 17.387], [8.678, 10.306, 18.264], [1.789, 5.011, 18.372], [10.117, 0.71, 16.224], [2.869, 6.512, 16.877], [3.809, 2.158, 16.93], [2.151, -0.029, 11.594], [9.314, 7.616, 13.968], [4.687, 3.415, 14.853], [5.113, 5.316, 13.954], [0.68, 8.719, 16.061], [3.36, 9.807, 20.564]]}, "run_times": ["melt and quench of 2 cells with the learned potential PET-MAD, 64 runs (170 atoms): 2,174 to 5,826 s each on 4 vCPUs (AMD EPYC, Intel Xeon).", "r²SCAN relaxation, 128 runs (170 atoms): 224 to 2,794 s each on 16 vCPUs (AMD EPYC, Intel Xeon).", "HSE06 single point, 4 runs (170 atoms): 547 to 1,471 s each on 16 vCPUs (AMD EPYC, Intel Xeon)."]}